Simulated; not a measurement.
{"formula": "NbVW6", "space_group": "P4/mmm", "property": "orbital make-up of the electronic states", "method": {"name": "r²SCAN, with Löwdin's projections of the states", "program": "our DFT code", "known_error": "In our tests on 61 crystals, our DFT code and VASP agreed within 0.05 eV on a centre and 1 point on a share nine times in ten, but another choice of orbitals often changes a share by 10 to 60% of itself, and typically moves a centre by 0.1 eV, or by 0.3 for an early metal's d and 0.7 for a metal's p."}, "notes": ["Our DFT code projects the states on free atoms' orbitals, made orthogonal by Löwdin's method, and our own script averages over energy, so counts and shares are approximate.", "A shell's centre is the mean energy of the middle 80% of its filled states, over all its element's atoms, and its marks are the means around their 10% and 90% points. Its count includes its share of the bonds, so a formally empty shell has one too.", "Energies are from the Fermi level, and states are counted down to −17 eV. A shell may have gaps between its marks, so its centre is a mean and needn't be a level. Weight in a distant band can pull a mark far out, and the centre too.", "Densities of states are of both spins, and are converged to about 5%, except beside narrow peaks and in dips. Those at the Fermi level are averaged over about 0.1 eV, so beside a steep edge they take in its tail.", "The rest of the states lies in shells that aren't named, such as most elements' outer s, or in no orbital, as between the atoms. Most metals' empty p shells aren't projected on, so their neighbours' counts and shares take in part of that weight.", "These states are calculated without spin–orbit coupling, which would split W 5d."], "structure": {"cell": {"a": 4.467, "c": 6.327}, "sites": [["Nb", "1a", 0, 0, 0], ["V", "1d", 0.5, 0.5, 0.5], ["W", "1b", 0, 0, 0.5], ["W", "1c", 0.5, 0.5, 0], ["W", "4i", 0, 0.5, 0.2545]], "relaxed_in": "r²SCAN", "starting_structure": "a calculated one from the Open Quantum Materials Database"}, "values": {"filled_shells": {"Nb 4d": {"electrons_per_atom": 4.3, "centre_eV": -2.59, "lower_mark_eV": -5.0, "upper_mark_eV": -0.8}, "V 3d": {"electrons_per_atom": 3.9, "centre_eV": -1.75, "lower_mark_eV": -4.2, "upper_mark_eV": -0.6}, "W 5d": {"electrons_per_atom": 4.9, "centre_eV": -2.65, "lower_mark_eV": -4.7, "upper_mark_eV": -0.9}}, "states_at_the_fermi_level_per_eV_per_atom": 0.39, "mean_states_per_eV_per_atom_in_ranges_from_the_fermi_level": {"−1.5 to 0 eV": 1.0, "−0.3 to 0 eV": 0.42, "0 to 0.3 eV": 0.35, "0 to 1.5 eV": 0.51}, "shares_at_the_fermi_level_percent": {"W 5d": 56, "V 3d": 14, "Nb 4d": 8, "the rest": 22}, "states_at_the_fermi_level_per_eV_per_atom_of_its_element": {"Nb 4d": 0.26, "V 3d": 0.42, "W 5d": 0.29}}, "ground_state": {"method": "r²SCAN", "program": "our DFT code", "energy_above_hull_meV_per_atom": 12, "magnetic_order": "none"}, "notes_on_the_results": {"notes": ["Within 1.5 eV of the Fermi level the density of states, per eV and atom and averaged over about 0.1 eV, is highest (1.59) at −1.30 eV. Within 1.5 eV of the Fermi level it is lowest (0.35) at +0.25 eV."]}, "run_times": {"this_property": ["Our DFT code, r²SCAN single point with density of states (8 atoms, 384 k-points, 2,475-point k-mesh for the density of states): 17 s on 16 vCPUs (AMD EPYC)."]}}